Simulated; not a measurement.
{"formula": "GaAl3O6", "space_group": "P-1", "property": "point defect", "of": {"defect": "O vacancy", "site": ["O", "2i", 0.1165, 0.8329, 0.6678]}, "method": {"name": "r²SCAN supercell at one k-point, searched from several starting structures in PBEsol, corrected for its size, and set against HSE06's band edges, with the energies of the states that are stable or nearly so from a larger supercell of 240 atoms", "program": "VASP 6.6.1, with our DFT code for the band edges and the permittivity, and pydefect 0.10.1 for the correction", "known_error": "Seven anion vacancies' levels were 0.6 eV from measured ones on average; formation energies were 0.5 eV off for Schottky and Frenkel pairs, nearly all in halides, and a like calculation of neutral oxygen vacancies was 0.8 eV off; those tests had no larger supercell."}, "notes": ["Only the nearest neighbours are listed, so longer bonds may be left out. An element's sites are numbered in the order in which the structure lists them. HSE06 often makes so wide a gap too narrow, by a few tenths of an eV or, in the widest, by over 2 eV, so levels may lie further from one edge or both than is given, and one just inside the true gap may be missed. The edges' error also passes into the formation energies of charged states, and of those with a shallow or localised carrier.", "The remaining notes are on the crystal's structure and ground state.", "The gap in r²SCAN is typically 20 to 30% too narrow, by our tests."], "caution": "Some of these results are doubtful; see the notes after them.", "values": {"host_band_gap_eV": 5.76, "stable_charges": [2, 0], "further_charges_may_be_stable": true, "transition_levels": [{"charges": "+2/0", "above_valence_band_eV": 2.79, "below_conduction_band_eV": 2.98}], "formation_energy_with_fermi_level_at_valence_band_top_eV": {"+2": -3.49, "+1": -0.65, "0": 2.08}, "formation_energy_with_fermi_level_in_mid_gap_eV": 2.08, "growth_for_these_energies": {"favours_the_defect": "most", "chemical_potentials_from_elements_at_0_K_eV": {"O": -3.36}, "in_equilibrium_with": ["the phases into which the crystal would decompose, in its place", "solid Al₂O₃ from the Materials Project", "solid GaO from our own calculations"]}, "opposite_growth": {"chemical_potentials_from_elements_at_0_K_eV": {"O": -1.1}, "in_equilibrium_with": ["the phases into which the crystal would decompose, in its place", "O₂ gas at 1000 K and 1 bar"], "adds_to_formation_energy_eV": 2.26}, "capture_of_a_carrier": {"charge_before": 2, "captures": "electron", "zero_phonon_line_eV": 2.92, "relaxation_energy_eV": 2.43, "mean_phonon_energy_meV": 26, "huang_rhys_factor": 95.0, "classical_barrier_to_nonradiative_capture_eV": 0.02, "emission_peak_if_radiative_eV": null, "emission_width_at_300_K_eV": null}}, "structure": {"cell": {"a": 5.67, "b": 5.864, "c": 6.13, "alpha": 76.17, "beta": 76.28, "gamma": 89.99}, "sites": [["Ga", "2i", 0.2041, 0.2051, 0.181], ["Al", "2i", 0.2035, 0.7043, 0.1822], ["Al", "2i", 0.3173, 0.0799, 0.6822], ["Al", "2i", 0.3179, 0.579, 0.6813], ["O", "2i", 0.1093, 0.3299, 0.6803], ["O", "2i", 0.1165, 0.8329, 0.6678], ["O", "2i", 0.2577, 0.5078, 0.003], ["O", "2i", 0.2586, 0.9907, 0.0034], ["O", "2i", 0.433, 0.6613, 0.3453], ["O", "2i", 0.4389, 0.1643, 0.3518]], "relaxed_in": "r²SCAN", "starting_structure": "an ordered model of a disordered alloy, made by putting other elements into a structure from the Materials Project or the Crystallography Open Database and relaxing it with the learned potential PET-OMat"}, "ground_state": {"method": "r²SCAN", "program": "our DFT code", "energy_above_hull_meV_per_atom": 12, "magnetic_order": "none"}, "notes_on_the_results": {"notes": ["Charges from +2 to 0 were calculated, in a supercell of 120 atoms whose images lie 10.2 Å apart. There, at one mean-value k-point, away from Γ, VASP relaxed 23 defect structures with PBEsol, and then, with r²SCAN, the best at each charge that the defect held. A relaxation stops, often at its first step in the second functional, once it is predicted to gain under 4 meV more in the first or 8 meV in the second, and that gain is counted. One that runs out of steps may have up to 50 meV left. The size correction (after Kumagai and Oba) uses a static permittivity of 8.2 to 9.6 by axis. Each of three sites of O had its own search through the charges. The numbers here are for the site O2, on which the defect costs least in r²SCAN, to within 0.1 eV, in mid-gap. Of the six sites that O has, only three were calculated.", "Aligned by the mean electrostatic potential, HSE06's valence-band top lies 0.90 eV below r²SCAN's, and its conduction-band bottom 0.22 eV above r²SCAN's, whose gap is 4.64 eV with the supercell's settings. Unless it is said below, a deep level stays put while those edges move, so its depth changes by that edge's shift.", "With r²SCAN, VASP also relaxed the states that are stable or nearly so in a larger supercell, of 240 atoms whose images lie 14.1 Å apart, and corrected them likewise. That changed their energies by +0.01 eV at +2, +0.03 eV at +1 and +0.04 eV at 0. The results include those changes, while the structures, the relaxation that follows a capture and any other state's energy are the first cell's. Counting from the valence-band top, the first cell alone gave (+2/0) at 2.77 eV.", "The level (+2/0) takes more than one electron at once, but there the charge +1 lies 0.06 eV higher, so near that a negative U isn't shown.", "At a charge of +2, one Ga atom nearby moves 1.1 Å away from the site, and then has 3 O at 1.81 Å. At a charge of 0, its nearest Ga (at first 1.82 Å away) moves about 0.4 Å inwards, and its 2 nearest Al (at first 1.87 Å away) move about 0.1 Å outwards.", "These energies put the crystal 12 meV per atom above its competing phases of other formulas, which is within the functional's error, so it is taken as level with them, which narrows the chemical potentials' range or fixes them.", "At a charge of +2 the defect can capture an electron from the conduction-band bottom, which frees 2.92 eV. The atoms then move, by 10.0 amu^½ Å in mass-weighted distance, and give 2.43 eV to phonons, so the emission peaks at 0.49 eV. Of that relaxation, 0.30 eV is the correction for the cell's size, mostly for the ions' polarisation beyond it. The motion and its forces are only those within the cell. By the forces that set off that motion, the phonons' mean energy is 26 meV, and so the Huang–Rhys factor is 95. That makes the band 0.59 eV wide at half its height in the cold, and 0.87 eV at 300 K. The two states' parabolas cross 0.02 eV up, which is the classical barrier to capture without light. Any error in HSE06's gap passes into these energies. This capture is at the level (+2/+1), 2.84 eV above the valence-band top and 2.92 eV below the conduction-band bottom. That isn't among the levels above, since the state at a charge of +1 misses being stable by 0.06 eV where it comes nearest. In that state, with one unpaired electron and 46% of the atoms' spin on one Ga, its nearest Ga (at first 1.82 Å away) moves about 0.05 Å inwards, and its 2 nearest Al (at first 1.87 Å away) move about 0.2 Å outwards. Stiff modes rule the phonons' mean energy, so the Huang–Rhys factor is a lower bound. By these energies so much of what the capture frees goes to phonons that it would hardly give light, so its peak and width are only for information. In our tests in GaN, this method's emission peaks were 0.15 to 0.9 eV too low.", "No run was made at a negative charge, since the search stops where PBEsol shows no level of the defect's own for more electrons, so such a state isn't ruled out.", "The levels on the other sites are only for information, and are from r²SCAN's energies in the first supercell, counted from HSE06's valence-band top. On O6 it costs 0.39 eV more in mid-gap, and has (+2/0) at 2.86 eV. On O3 it costs 0.01 eV less in mid-gap, and has (+2/0) at 2.39 eV. Another site is within 0.1 eV of the cheapest somewhere in the gap, and its donor and deepest levels may differ from the reported site's by over 0.25 eV, so the real crystal may have both sites' levels.", "O₂ is taken as no richer than at 1000 K and 1 bar, and all else is at 0 K. With the Fermi level less than 1.75 eV above the valence-band top its energy is below zero, so it would form until it had pushed the Fermi level back."]}, "run_times": {"this_property": ["Our DFT code, r²SCAN single point (20 atoms, 48 k-points): 9 s on 4 vCPUs (Intel Xeon 6975P-C).", "Our DFT code, HSE06 single point with band energies (20 atoms, 36 k-points, bands at 6 k-points): 82 s on 16 vCPUs (AMD EPYC).", "Our DFT code, r²SCAN single point with band energies (20 atoms, 100 k-points, bands at 4 k-points): 10 s on 4 vCPUs (AMD EPYC 9R45).", "Our DFT code, r²SCAN DFPT Γ-point phonons, permittivity and Born charges with their ground state (20 atoms, 48 k-points, further k-points of its own for the field's response): 4 s on one H100 GPU.", "pydefect, finite-size charge corrections, 22 runs: 2 to 3 s each on 4 vCPUs, summing to 54 s.", "Its runs, timed or not, include those on the perfect crystal, and any on an element, but not those behind its hull of competing phases."]}}